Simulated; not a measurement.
{"formula": "TiTa2Mn3", "space_group": "P4/mmm", "property": "magnetic ground state among collinear orders", "method": {"name": "r²SCAN", "program": "dft", "known_error": "On metals of V to Ni other than oxides and halides in our tests, it told rightly whether a magnet has a net moment or is an antiferromagnet in 82 of 96, made strong magnets' net moments 14% too large on average, and gave moments to 13 of 22 that have no magnetic order. Its competing phases and elements may have used any of our builds. Put on one zero, their energies agreed within 0.13 meV per atom in nine of ten, but about one magnetic run in fifty ended in another state."}, "notes": ["The moments are spins alone, and a site's is that within a sphere whose radius is about 0.4 of its atom's shortest bond.", "A label such as Mn1 counts that element's sites, in the structure's order.", "The values with spin–orbit coupling rest on a further run, with no atom moved and the spins started along c. All the others leave it out.", "Moments that are too large can reverse the polarisation's sign, as they do in iron.", "In our tests r²SCAN made most magnetic metals' net moments too large, a few by over half. A weak moment can be several times too large, and even a large one may not be real."], "caution": "Some of these results are doubtful; see the notes after them.", "structure": {"cell": {"a": 3.025, "c": 9.049}, "sites": [["Ti", "1a", 0, 0, 0], ["Ta", "2g", 0, 0, 0.3301], ["Mn", "1d", 0.5, 0.5, 0.5], ["Mn", "2h", 0.5, 0.5, 0.1658]], "relaxed_in": "r²SCAN", "starting_structure": "a calculated one from the Alexandria database"}, "values": {"magnetic_order": "ferrimagnetic", "kind_of_order_is_decided_in_this_method": true, "net_moment_μB_per_formula_unit": 0.53, "magnetisation_T": 0.075, "site_moments_μB": {"Ti": -0.27, "Ta": -0.13, "Mn1": 0.26, "Mn2": 0.54}, "spin_polarisation_at_fermi_level_percent": -52, "with_spin_orbit": {"sizes_of_spin_moments_μB": {"Ti": 0.26, "Mn": {"from": 0.23, "to": 0.51}}, "net_spin_moment_μB_per_formula_unit": 0.52}, "without_it_on_the_same_k_points": {"sizes_of_spin_moments_μB": {"Ti": 0.27, "Mn": {"from": 0.24, "to": 0.54}}, "net_spin_moment_μB_per_formula_unit": 0.56}, "list_of_orders": [{"order": "the ground state's order (spins opposed in all of the Mn2–Ti pairs at 2.61 Å)", "energy_meV_per_magnetic_atom": 0}, {"order": "no moments", "energy_meV_per_magnetic_atom": 13.2}]}, "ground_state": {"method": "r²SCAN", "program": "dft", "energy_above_hull_meV_per_atom": 12}, "notes_on_the_results": {"notes": ["By their coarse meshes of k-points, the list's energies can be several meV off.", "The polarisation is averaged over about 0.1 eV, and is negative since it favours the minority spin.", "Spins are opposed in all of the Mn2–Ti pairs at 2.61 Å and in none of the Mn2–Mn2 pairs at 3.00 Å.", "This is the lowest state found from 21 collinear starts. The list's distances and energies, per magnetic atom, are from rougher runs with fewer k-points, on the structure relaxed from parallel spins. Some spins of a parallel start turned over by themselves, so there is no relaxed parallel state to compare with. The atoms that count as magnetic here are all of the Ti and 2/3 of the Mn."]}}